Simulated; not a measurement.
{"formula": "Ba5SiBi2", "space_group": "Pnma", "property": "relaxed structure and formation energy", "method": {"name": "r²SCAN+rVV10", "program": "our DFT code"}, "notes": ["A learned potential took the relaxation's first steps, and DFT finished it. No distortion of lower symmetry was looked for, except any that an order of spins or orbitals brings, so the crystal may be unstable against one.", "The values with spin–orbit coupling rest on a further run, with no atom moved. All the others leave it out. In our tests on six compounds, our DFT code and VASP differed by 0.01 eV per atom on average in the coupling's effect on the formation energy.", "The hull is built from a list of measured and predicted phases of these elements, in the same method. Most of those were relaxed by a learned potential and then loosely by DFT, which in a few left the potential's cell as it was.", "Without spin–orbit coupling, which lowers free atoms of Tl, Pb, Bi and Po, the cohesive energy is too high.", "A label such as Ba1 counts that element's sites, in the structure's order.", "The formation energy is relative to bcc Ba, diamond Si and rhombohedral Bi.", "Our list of phases has no other structure of this formula, so none was compared.", "Without spin–orbit coupling, the gap in r²SCAN+rVV10 of a compound of Pb, Bi or Po can be far wider than the real one, as it is in PbTe and Bi₂Te₃.", "With spin–orbit coupling a gap in r²SCAN+rVV10 is usually too narrow, so it needn't be nearer the real one than the gap without."], "caution": "Some of these results are doubtful; see the notes after them.", "structure": {"cell": {"a": 14.158, "b": 10.517, "c": 8.969}, "sites": [["Ba", "4c", 0, 0.25, 0.0594], ["Ba", "4c", 0.2002, 0.25, 0.6472], ["Ba", "4c", 0.2846, 0.25, 0.1695], ["Ba", "8d", 0.074, 0.5264, 0.3195], ["Si", "4c", 0.0112, 0.25, 0.4405], ["Bi", "8d", 0.1684, 0.006, 0.9367]], "relaxed_in": "r²SCAN+rVV10", "before_relaxation": {"source": "a guess, made by putting other elements into another crystal's structure, and relaxing or resizing it with learned potentials", "space_group": "Pnma", "cell": {"a": 14.269, "b": 10.514, "c": 9.067}, "sites": [["Ba", "4c", 0.0005, 0.25, 0.0578], ["Ba", "4c", 0.1986, 0.25, 0.6419], ["Ba", "4c", 0.2887, 0.25, 0.164], ["Ba", "8d", 0.0735, 0.5238, 0.3167], ["Si", "4c", 0.0089, 0.25, 0.4444], ["Bi", "8d", 0.1683, 0.006, 0.9347]]}}, "values": {"formation_energy_eV_per_atom": -0.952, "energy_above_hull_meV_per_atom": 0, "cohesive_energy_eV_per_atom": 3.58, "band_gap_eV": 0.75, "gap_is_direct": false, "least_direct_gap_eV": 0.78, "density_g_per_cm3": 5.63, "volume_Å3_per_atom": 41.73, "magnetic_order": "none", "formation_energy_with_spin_orbit_eV_per_atom": -0.941, "band_gap_with_spin_orbit_eV": 0.51, "least_direct_gap_with_spin_orbit_eV": 0.51, "dimensions_of_bonding": 3, "is_polar": false, "nearest_neighbours_Å": {"Ba–Si": 3.23, "Ba–Bi": 3.6}, "neighbours": {"Ba1": "1 Si at 3.42 Å, 4 Bi (2 at 3.60 and 2 at 3.67 Å) and 6 Ba at 3.87 to 4.26 Å", "Ba2": "1 Si at 3.25 Å and 4 Bi (2 at 3.68 and 2 at 3.78 Å)", "Ba3": "1 Si at 3.36 Å, 4 Bi (2 at 3.67 and 2 at 3.69 Å) and 2 Ba at 3.90 and 4.15 Å", "Ba4": "2 Si at 3.23 and 3.41 Å, 3 Bi (1 at 3.70, 1 at 3.80 and 1 at 4.14 Å) and 7 Ba at 3.87 to 4.50 Å", "Si": "7 Ba at 3.23 to 3.42 Å", "Bi": "9 Ba at 3.60 to 4.14 Å"}, "lowest_mixture_of_other_formulas": [{"formula": "Ba5Bi3", "space_group": "P6_3/mcm", "share_of_atoms": 0.5, "formation_energy_eV_per_atom": -1.155, "structure_is_from": "the Materials Project"}, {"formula": "Ba5Si2Bi", "space_group": "I4/mcm", "share_of_atoms": 0.5, "formation_energy_eV_per_atom": -0.726, "structure_is_from": "Alexandria"}], "energy_above_that_mixture_meV_per_atom": -11}, "notes_on_the_results": {"notes": ["The relaxed crystal is itself among the listed phases, one built by analogy with a form of Ba₅Bi₂As.", "No moments survive from a start with parallel spins.", "The band gap is indirect, from a point near k = (0, 0, 0.2) to Γ. At their nearest, the two edges' k-points lie 0.14 Å⁻¹ apart. The least direct gap lies at a point near k = (0, 0, 0.09). Here k is in the reciprocal axes of the conventional cell.", "Spin–orbit coupling changes the gap by at most a third, and on average narrows the direct gaps by under a third of the least one, so the bands are taken not to be inverted by it. Its band edges weren't searched for again with spin–orbit coupling, so its gap with that may be too wide."], "on_the_method": {"known_error": "On compounds with a large volume per atom in our tests, it missed measured formation enthalpies by 0.06 eV per atom and volumes by 1.7% on average. Its competing phases and elements may have used any of our builds. Put on one zero, their energies agreed within 0.13 meV per atom in nine of ten, but about one magnetic run in fifty ended in another state."}}, "run_times": {"relaxation_and_ground_state": ["The learned potential PET-MAD, first guess at the structure, which DFT may not use (32 atoms): 9 s on 4 vCPUs (AMD EPYC).", "Our DFT code, r²SCAN+rVV10 single point, 2 runs (32 atoms): 12 s (12 k-points) and 24 s (8 k-points, spin-polarised) on 16 vCPUs (AMD EPYC).", "Our DFT code, r²SCAN+rVV10 relaxation, 2 runs (32 atoms): 21 s (36 k-points, 2 steps) and 41 s (18 k-points, 7 steps) on 16 vCPUs (AMD EPYC).", "Our DFT code, r²SCAN+rVV10 single point with band energies, 3 runs (32 atoms, 24 k-points): from 20 s (bands at 11 k-points) to 62 s (bands at 55 k-points) on 16 vCPUs (AMD EPYC), summing to 1.7 min.", "Our DFT code, r²SCAN+rVV10+SOC single point with band energies (32 atoms, 12 k-points, bands at 13 k-points): 68 s on 16 vCPUs (AMD EPYC).", "Together these used 73 vCPU-minutes."]}}